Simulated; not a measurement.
{"formula": "GaSnSbO6", "space_group": "P-31c", "property": "electric field gradients and quadrupole couplings", "method": {"name": "r²SCAN", "program": "dft", "known_error": "In our tests on 74 crystals, 83 quadrupole couplings of various elements lay typically 10% from the measured ones, and within 25% four times in five, though small ones can be far off."}, "notes": ["The gradients are for atoms at rest. Vzz is the tensor's principal value of largest size. A coupling is the size of eQVzz/h, for the isotope's tabulated quadrupole moment Q (Stone, IAEA, INDC(NDS)-0833, 2021).", "Spin–orbit coupling is left out, which can move the gradients at and beside Sn and Sb. In our tests it moved some heavy elements' by next to nothing, and Bi's in Bi₂Se₃ by over half.", "The remaining notes are on the crystal's structure and ground state.", "The gap of an oxide of Zn, Cd, In or tetravalent Sn in r²SCAN is often half the real one."], "values": {"sites": {"Ga": {"Vzz_1e21_V_per_m2": 1.59, "asymmetry": 0.0, "isotope": "69Ga", "quadrupole_coupling_size_MHz": 6.56, "highest_NQR_line_MHz": 3.28}, "Sn": {"Vzz_1e21_V_per_m2": -0.5, "asymmetry": 0.0}, "Sb": {"Vzz_1e21_V_per_m2": 3.44, "asymmetry": 0.0, "Vzz_axis": "along c", "isotope": "121Sb", "quadrupole_coupling_size_MHz": 45.1, "highest_NQR_line_MHz": 13.5}, "O": {"Vzz_1e21_V_per_m2": -11.5, "asymmetry": 0.61, "isotope": "17O", "quadrupole_coupling_size_MHz": 7.09, "highest_NQR_line_MHz": 2.0}}}, "structure": {"cell": {"a": 5.071, "c": 8.902}, "sites": [["Ga", "2c", "1/3", "2/3", 0.25], ["Sn", "2b", 0, 0, 0], ["Sb", "2d", "2/3", "1/3", 0.25], ["O", "12i", 0.0008, 0.3435, 0.1304]], "relaxed_in": "r²SCAN", "starting_structure": "a calculated one from the Alexandria database"}, "ground_state": {"method": "r²SCAN", "program": "dft", "energy_above_hull_meV_per_atom": 50, "magnetic_order": "none"}, "notes_on_the_results": {"notes": ["By Löwdin's projections, Sb's p orbital along the axis of Vzz holds 0.58 electrons, and the two across it 0.58 each on average. These counts move charge from anions to cations, so they compare only between sites with like neighbours, and to about 0.03 electron. In our tests an imbalance of under 0.2 electron followed the gradient poorly."]}, "run_times": {"this_property": ["r²SCAN single point with electric field gradients (18 atoms, 320 k-points): 13 s on 4 vCPUs (AMD EPYC).", "r²SCAN single point (18 atoms, 320 k-points): 32 s on 4 vCPUs (Intel Xeon).", "Together these used 3.0 vCPU-minutes."]}}